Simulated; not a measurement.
{"formula": "MgCO3", "space_group": "R-3c", "property": "point defect", "of": {"defect": "Li on Mg's site"}, "method": {"name": "HSE06 supercell at one k-point, with the atoms held where r²SCAN left them after a search in PBEsol, and corrected for its size", "program": "VASP 6.6.1, with our DFT code for the band gap and the permittivities, and pydefect 0.10.1 for the correction", "known_error": "Only two deep acceptors' levels were checked, which were 0.06 and 0.13 eV deeper than measured; it binds localised holes less deeply than our study in r²SCAN, by up to 2 eV in the widest gaps."}, "notes": ["Charges from +3 to −1 were calculated, in a supercell of 110 atoms whose images lie 10.3 Å apart. There, at one mean-value k-point, away from Γ, VASP relaxed 16 defect structures with PBEsol, and then, with r²SCAN, the best at each charge that the defect held. A relaxation stops, often at its first step in the second functional, once it is predicted to gain under 4 meV more in the first or 8 meV in the second, and that gain is counted. One that runs out of steps may have up to 50 meV left. The size correction (after Kumagai and Oba) uses a static permittivity of 5.5 to 7.1 by axis.", "Only the nearest neighbours are listed, so longer bonds may be left out.", "The remaining notes are on the crystal's structure and ground state.", "The gap in r²SCAN is typically 20 to 30% too narrow, by our tests."], "caution": "Some of these results are doubtful; see the notes after them.", "structure": {"cell": {"a": 4.636, "c": 14.949}, "sites": [["Mg", "6b", 0, 0, 0], ["C", "6a", 0, 0, 0.25], ["O", "18e", 0.277, 0, 0.25]], "relaxed_in": "r²SCAN", "starting_structure": "a measured one from the Crystallography Open Database"}, "values": {"host_band_gap_eV": 7.16, "stable_charges": [0, -1], "further_charges_may_be_stable": true, "transition_levels": [{"charges": "0/-1", "above_valence_band_eV": 0.8, "below_conduction_band_eV": 6.36}]}, "ground_state": {"method": "r²SCAN", "program": "our DFT code", "energy_above_hull_meV_per_atom": 0, "magnetic_order": "none"}, "notes_on_the_results": {"notes": ["VASP then ran HSE06 on two of the defect's structures and on the perfect cell, with the atoms held. Those are the states that were stable in r²SCAN or might become so, and the hybrid hasn't tested any other charge. The valence-band top is the perfect cell's highest level, moved by r²SCAN's step from its k-point to the true top, and the gap of 7.2 eV is HSE06's by our DFT code.", "As the Fermi level rises through the gap, the defect's charge goes from 0 to −1. (0/−1) lies 0.80 eV above the valence-band top and 6.36 eV below the conduction-band bottom. No positive state was found to be stable in the gap (but no starting structure put a second hole into the first one's distortion).", "Counting from the valence-band top, the study from r²SCAN's energies, in the same gap, has (0/−1) at 1.87 eV. That study's energy at a charge of 0 isn't plain r²SCAN's, whose self-interaction tends to spread a carrier. The trapped hole's energy is taken from its orbital, as calculated in the same structure without that carrier.", "At a charge of −1, it has 6 O at 2.13 to 2.17 Å, where Mg had 6 O at 2.10 Å. At a charge of 0, with one unpaired electron and 81% of the atoms' spin on two O, it has 5 O at 1.96 to 2.25 Å, where Mg had 6 O at 2.10 Å (of which 1 O is now 2.48 Å away), and lies 0.3 Å off the site.", "With self-interaction taken out, the study in r²SCAN traps a hole 1.87 eV from the valence-band top, at a charge of 0. Methods can differ by half an eV or more on such a carrier, even on one structure.", "HSE06 often makes so wide a gap too narrow, by a few tenths of an eV or, in the widest, by over 2 eV, so levels may lie further from one edge or both than is given, and one just inside the true gap may be missed.", "The remaining notes are on the crystal's structure and ground state.", "Learned potentials relaxed some other structures of this formula and put them higher, and DFT didn't calculate them, so one may still be lower."]}, "run_times": {"this_property": ["Our DFT code, r²SCAN single point (10 atoms, 100 k-points): 6 s on 4 vCPUs (AMD EPYC).", "Our DFT code, HSE06 single point with band energies (10 atoms, 4×4×4 k-mesh, bands at 4 k-points): 15 s on 16 vCPUs (AMD EPYC).", "Our DFT code, r²SCAN single point with band energies (10 atoms, 200 k-points, bands at 4 k-points): 4 s on 4 vCPUs (AMD EPYC).", "Our DFT code, r²SCAN DFPT Γ-point phonons, permittivity and Born charges with their ground state (10 atoms, 100 k-points, further k-points of its own for the field's response): 9 s on 16 vCPUs (AMD EPYC).", "pydefect, finite-size charge corrections, 24 runs: 2 to 5 s each on 4 vCPUs (AMD EPYC), summing to 69 s.", "Its runs, timed or not, include those on the perfect crystal, and the semilocal search for the defect's structures."]}}